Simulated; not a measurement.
{"step": "CO2* → CO* + O*", "face": "HfN(100)", "about": "Part of a network of reactions for the thermal atomic layer deposition of HfN on itself. The slab was cut from the crystal at rev-vdW-DF2's lattice (a = 4.529 Å), and is 6.9 Å thick, with its lowest 50% of atoms held and Hf and N outermost. In rev-vdW-DF2 it had the lowest surface energy of 6 endings with the film's own formula, of 6 low-index faces that aren't polar, each in its smallest cell. In rev-vdW-DF2's tests of this slab with Cl, CO and an adatom, a finer k-mesh than the energies' moved an energy of adsorption by up to 0.02 eV (1.1%), a wider cell (where the site was the same) by 0.01 eV (0.6%), and more held layers by 0.07 eV (3.0%), where the percentages are of those energies' mean size. Its low work function can bring the program's warning of density in the vacuum, but 7.5 Å more vacuum moved the energies of NH₃, NH₂ and Br by at most 0.001 eV (0.1% of their binding). Vibrations are taken on a rigid slab, so by the reduced mass the stretch of a bond to one of its N, other than H's, can be a quarter or more too low.", "method": "Plane-wave PAW DFT in our DFT code. rev-vdW-DF2 made the structures and vibrations, from starts that learned potentials proposed, and r²SCAN+rVV10, optB88-vdW and RPBE are single points on those structures. optB88-vdW is close kin to rev-vdW-DF2, so their agreement shows little, and RPBE has no dispersion, so it binds large fragments too weakly. A star marks what is adsorbed. Each fragment is alone in its cell on a clean face, where a film that grows is crowded and rough. Energies are electronic, with no zero-point energy unless they say so. The slab is Hf40N40, with its lowest 40 atoms held, in a cell of 1.03 nm² by 22.5 Å, with a dipole correction. Its k-mesh is 2×2 shifted for structures and 3×3 for energies, which are extrapolated from a Gaussian smearing of 0.2 eV. Each energy had a search for lower electronic states. rev-vdW-DF2's also tested for a magnet, and the other methods have spin only where it found one. Wavenumbers are with the slab held still, so by the reduced mass the stretch of a bond to one of its atoms is too low, by up to about half where that atom is much the lighter. Reactants and products are each at their lowest found, and apart, from runs that aren't among those timed here. Free molecules and solids were relaxed in rev-vdW-DF2 too, in cells and meshes of their own, and each method has one cutoff for them and the slab. Atoms count as bonded within 1.22 times the sum of their covalent radii plus 0.1 Å, and hollows of different stacking aren't told apart.", "search": "The learned potential PET-MAD began 18 scans and 40 guesses with the bonds half made, and refined the lowest, which it also tried at 24 other places. Another learned potential climbed from 32 copies of the lowest tops. DFT tried 1 of the lowest paths, and a lower one may exist. Moves between sites and conformers are taken to be faster than the step. One calculator jumped between all these structures, which is the likely cause of any warning on its trajectory's energy.", "known_errors": ["Against 15 barriers of small molecules on Ru, Rh, Ir and NiAl, derived from measurements (three are those of functionals that match molecular beams, one of them RPBE), the mean absolute error was 0.41 eV (46% of the mean size) in rev-vdW-DF2, 0.50 (55%) in r²SCAN+rVV10, 0.35 (39%) in optB88-vdW and 0.16 (18%) in RPBE. On average rev-vdW-DF2 put the 7 from the gas 0.56 eV (77%) too low, the 5 splittings on the surface 0.29 eV (31%) too low and the 3 recombinations 0.28 eV (22%) too high. In rev-vdW-DF2, 29 differences between them of over 0.2 eV (0.87 on average) were 58% off, and 86% had the right sign. So rev-vdW-DF2 missed our pass mark (0.2 eV and 25%, with differences under 50% off and 85% right in sign). RPBE met it. Trends between faces are barely tested. No measured case had a halogen, a precursor or a large ligand, or was on Mo or a silicide.", "A random 162 steps were searched again on PET-MAD alone, about three times as hard and from another seed. In rev-vdW-DF2 its top was over 0.1 eV lower (about 14% of a typical barrier) in 24, and that much higher in 11. Only 10 of the lower ones were converged saddles that lead to the products, and those were at most 0.5 eV lower.", "As a test of the program alone, VASP made r²SCAN+rVV10 single points on the same structures for 1099 steps of smaller fragments without spin. Its barriers differed from our DFT code's by a mean 0.004 eV (0.6% of their mean size), and by at most 0.03."], "outcome": "The top is a saddle that was converged on DFT's forces, with a negative curvature along its mode. DFT relaxations from its two sides gave the structures before and after it. Those could stop at 0.05 eV/Å, so either may be a shelf and no true minimum.", "top_above_the_reactants_eV": {"rev-vdW-DF2": 0.39, "r²SCAN+rVV10": 0.46, "optB88-vdW": 0.25, "RPBE": 0.18, "range": "0.28 eV, 88% of their mean size (0.21 eV without RPBE)"}, "top_above_the_free_molecule_eV": {"rev-vdW-DF2": -1.3, "r²SCAN+rVV10": -1.68, "optB88-vdW": -1.58, "RPBE": -0.88, "range": "0.80 eV, 59% of their mean size (0.38 eV without RPBE)", "signs": "agree"}, "reaction_energy_eV": {"rev-vdW-DF2": 0.14, "r²SCAN+rVV10": 0.17, "optB88-vdW": -0.05, "RPBE": -0.23, "range": "0.40 eV, 271% of their mean size (0.22 eV without RPBE)", "signs": "differ"}, "rates": {"about": "By transition-state theory, at kT/h over the highest in free energy of the top and the two sides, with no tunnelling, diffusion or count of equivalent paths. Where two fragments meet, a constant is per site, and is to be multiplied by both coverages. The adsorbate's atoms vibrate harmonically on a rigid slab, with imaginary modes and those under 50 cm⁻¹ raised to that, which understates the entropy of what is loosely bound.", "°C": [200, 300, 400], "forward": {"rev-vdW-DF2_zero_point_change_to_the_top_eV": -0.07, "rev-vdW-DF2_prefactor_over_the_top_at_300_°C_per_s": "2.9e+13", "log10_rate_constant_per_s": {"rev-vdW-DF2": [9.9, 10.6, 11.1], "r²SCAN+rVV10": [9.2, 10.0, 10.6], "optB88-vdW": [11.4, 11.9, 12.2], "RPBE": [12.1, 12.4, 12.7], "range": [2.9, 2.4, 2.1], "range_without_RPBE": [2.2, 1.9, 1.6]}}, "backward": {"rev-vdW-DF2_zero_point_change_to_the_top_eV": -0.01, "rev-vdW-DF2_prefactor_over_the_top_at_300_°C_per_s": "1.6e+12", "log10_rate_constant_per_s": {"rev-vdW-DF2": [9.6, 10.1, 10.4], "r²SCAN+rVV10": [9.2, 9.7, 10.1], "optB88-vdW": [9.1, 9.7, 10.1], "RPBE": [7.9, 8.7, 9.2], "range": [1.7, 1.4, 1.2], "range_without_RPBE": [0.5, 0.4, 0.3]}}, "from_the_gas": {"about": "Of an ideal gas that is trapped at every collision, and then either leaves or takes this step, on 15 sites a nm².", "collisions_per_site_and_s_at_10_Pa": [12000.0, 11000.0, 10000.0], "log10_chance_per_collision": {"rev-vdW-DF2": [0.0, 0.0, 0.0], "r²SCAN+rVV10": [0.0, 0.0, 0.0], "optB88-vdW": [0.0, 0.0, 0.0], "RPBE": [0.0, 0.0, 0.0], "range": [0.0, 0.0, 0.0], "range_without_RPBE": [0.0, 0.0, 0.0]}}}, "in_rev-vdW-DF2": {"apart": {"CO2*": "O to 1 Hf (×2); C to 2 Hf", "CO*": "C to 1 Hf", "O*": "O to 1 Hf"}, "along_the_path": {"before": {"eV_against_the_top_on_the_structures_mesh": -0.21, "parting_O1–C2_Å": 1.41, "bonded": "O to 1 Hf; C to 1 Hf"}, "top": {"eV_against_the_top_on_the_structures_mesh": 0.0, "parting_O1–C2_Å": 2.0, "bonded": "O to 1 Hf; C to 1 Hf"}, "after": {"eV_against_the_top_on_the_structures_mesh": -0.2, "parting_O1–C2_Å": 3.23, "bonded": "O to 1 Hf; C to 1 Hf"}}, "at_the_top": {"bonds_to_the_slab_Å": {"O1–Hf(s)": [1.86], "C2–Hf(s)": [2.41]}, "own_bonds_Å": {"C2–O3": 1.16}, "bader_charge_e": -1.26, "bader_charges_e": {"O1": -1.05, "C2": 0.93, "O3": -1.13}, "work_function_eV": {"clean": 2.87, "with_it": 3.91}, "d_band_centre_of_the_bonded_atoms_when_clean_eV": 1.44, "largest_move_of_a_slab_atom_Å": 0.45, "wavenumbers_cm-1": "118i 36 123 168 211 345 384 708 1940", "structure_Å": "O1 0.00 0.00 2.10; C2 0.69 -1.87 2.28; O3 0.86 -2.08 3.41; Hf(s) -0.17 0.48 0.31; Hf(s) 0.84 -2.53 -0.03"}}, "notes": ["No barrier was sought between the gas and its adsorbed state."], "run_times": ["a search for a fragment's poses with the learned potential PET-MAD (83 atoms): 610 s on 16 vCPUs (Intel Xeon).", "a search for a step's saddles with the learned potential PET-MAD (83 atoms): 435 s on 16 vCPUs (Intel Xeon).", "rev-vdW-DF2 search for a saddle and its ends in our DFT code, with the learned potential PET-MAD choosing the steps (83 atoms): 813 s on 16 vCPUs (Intel Xeon).", "rev-vdW-DF2 relaxation of a slab in our DFT code (80 atoms): 41 s on 16 vCPUs (AMD EPYC).", "rev-vdW-DF2 single point on a slab in our DFT code, with a search for lower electronic states, 3 runs (80 to 83 atoms): 29 to 459 s each on 16 vCPUs (AMD EPYC, Intel Xeon).", "r²SCAN+rVV10 single point on a slab in our DFT code, with a search for lower electronic states, 2 runs (80 to 83 atoms): 152 to 399 s each on 16 vCPUs (AMD EPYC, Intel Xeon).", "optB88-vdW single point on a slab in our DFT code, with a search for lower electronic states, 2 runs (80 to 83 atoms): 86 to 164 s each on 16 vCPUs (Intel Xeon).", "RPBE single point on a slab in our DFT code, with a search for lower electronic states, 2 runs (80 to 83 atoms): 51 to 104 s each on 16 vCPUs (AMD EPYC, Intel Xeon).", "searches for saddles and their ends with a learned potential, and not DFT (83 atoms): 30 s on one shared H100.", "rev-vdW-DF2 force constants of an adsorbate by finite differences in our DFT code (83 atoms): 323 s on 16 vCPUs (AMD EPYC)."]}